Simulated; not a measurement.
{"formula": "Ag2HgSnSe3S", "space_group": "Cm", "property": "relaxed structure and formation energy", "method": {"name": "r²SCAN+rVV10", "program": "dft", "known_error": "On compounds with a large volume per atom in our tests, it missed measured formation enthalpies by 0.06 eV per atom and volumes by 1.7% on average. Its competing phases and elements may have used one too. Put on one zero, their energies agreed within 0.13 meV per atom in nine of ten, but about one magnetic run in fifty ended in another state."}, "notes": ["A learned potential took the relaxation's first steps, and DFT finished it. No distortion of lower symmetry was looked for, except any that an order of spins or orbitals brings, so the crystal may be unstable against one.", "The values with spin–orbit coupling rest on a further run, with no atom moved. All the others leave it out.", "The hull is built from a list of measured and predicted phases of these elements, in the same method. Most of those were relaxed by a learned potential and then loosely by DFT, which in a few left the potential's cell as it was.", "In our tests the cohesive energies of 22 transition metals missed by 0.4 eV per atom on average, and a compound carries its elements' errors in proportion.", "A label such as Se1 counts that element's sites, in the structure's order.", "Our list of phases has no other structure of this formula, so none was compared.", "Its two gaps alone don't show whether spin–orbit coupling has inverted the bands.", "r²SCAN+rVV10 puts Cu's and Ag's filled d levels too high, so such a compound's gap is typically 0.6 to 1.1 eV too narrow, and can close."], "caution": "Some of these results are doubtful; see the notes after them.", "structure": {"cell": {"a": 8.322, "b": 8.426, "c": 7.347, "beta": 124.2}, "sites": [["Ag", "4b", 0, 0.2289, 0], ["Hg", "2a", 0.5324, 0, 0.4838], ["Sn", "2a", 1.0208, 0, 0.4839], ["Se", "2a", 0.6487, 0, 0.2159], ["Se", "4b", 0.1242, 0.2418, 0.7356], ["S", "2a", 0.146, 0, 0.2554]], "relaxed_in": "r²SCAN+rVV10", "before_relaxation": {"source": "a calculated one from the Open Quantum Materials Database", "space_group": "Cm", "cell": {"a": 8.515, "b": 8.617, "c": 7.456, "beta": 124.41}, "sites": [["Ag", "4b", 0, 0.2382, 0], ["Hg", "2a", 0.4901, 0, 0.4865], ["Sn", "2a", 0.9975, 0, 0.4838], ["Se", "2a", 0.627, 0, 0.2298], ["Se", "4b", 0.1212, 0.2405, 0.7391], ["S", "2a", 0.1118, 0, 0.2436]]}}, "values": {"formation_energy_eV_per_atom": -0.269, "energy_above_hull_meV_per_atom": 24, "cohesive_energy_eV_per_atom": 2.98, "band_gap_eV": 0.12, "gap_is_direct": true, "least_direct_gap_eV": 0.12, "density_g_per_cm3": 6.27, "volume_Å3_per_atom": 26.63, "magnetic_order": "none", "formation_energy_with_spin_orbit_eV_per_atom": -0.268, "band_gap_with_spin_orbit_eV": 0.09, "least_direct_gap_with_spin_orbit_eV": 0.09, "dimensions_of_bonding": 3, "is_polar": true, "nearest_neighbours_Å": {"Sn–S": 2.42, "Ag–S": 2.48, "Sn–Se": 2.55, "Hg–Se": 2.64}, "neighbours": {"Ag": "1 S at 2.48 Å and 3 Se (1 at 2.60, 1 at 2.66 and 1 at 2.67 Å) [AgSSe₃ tetrahedron, angles 99 to 121°]", "Hg": "3 Se (1 at 2.64 and 2 at 2.67 Å) and 1 S at 2.66 Å [HgSe₃S tetrahedron, angles 102 to 116°]", "Sn": "1 S at 2.42 Å and 3 Se (2 at 2.55 and 1 at 2.57 Å) [SnSSe₃ tetrahedron, angles 106 to 114°]", "Se1": "1 Sn at 2.57 Å, 1 Hg at 2.64 Å and 2 Ag at 2.66 Å", "Se2": "1 Sn at 2.55 Å, 2 Ag at 2.60 and 2.67 Å and 1 Hg at 2.67 Å", "S": "1 Sn at 2.42 Å, 2 Ag at 2.48 Å and 1 Hg at 2.66 Å"}, "shortest_distances_of_other_pairs_Å": {"Ag–Ag": 3.86, "Ag–Sn": 3.96}, "lowest_mixture_of_other_formulas": [{"formula": "Ag8SnSe6", "space_group": "Pmn2_1", "share_of_atoms": 0.469, "formation_energy_eV_per_atom": -0.191, "structure_is_from": "the Materials Project"}, {"formula": "HgSe", "space_group": "P3_221", "share_of_atoms": 0.25, "formation_energy_eV_per_atom": -0.254, "structure_is_from": "the Materials Project"}, {"formula": "SnS2", "space_group": "P-3m1", "share_of_atoms": 0.188, "formation_energy_eV_per_atom": -0.521, "structure_is_from": "the Materials Project"}, {"formula": "SnSe2", "space_group": "P-3m1", "share_of_atoms": 0.094, "formation_energy_eV_per_atom": -0.443, "structure_is_from": "the Materials Project"}], "energy_above_that_mixture_meV_per_atom": 24}, "notes_on_the_results": {"notes": ["With a gap as narrow as this crystal's, r²SCAN+rVV10 can put the wrong valley lowest, as it does in Ge.", "Through its 3 Se and 1 S, Ag shares corners with 4 Ag (Ag–S/Se–Ag 102 to 119°), 4 Hg and 4 Sn. Through its 3 Se and 1 S, Hg shares corners with 8 Ag and 4 Sn. Through its 3 Se and 1 S, Sn shares corners with 8 Ag and 4 Hg.", "The formation energy is relative to fcc Ag, solid Hg, grey Sn, trigonal Se and orthorhombic S₈.", "The HgSe in the mixture lies 24 meV per atom below its usual form, which is in space group F-43m (COD 9000047).", "No moments survive from a start with parallel spins.", "The band gap is direct, at Γ."]}, "run_times": {"relaxation_and_ground_state": ["The learned potential PET-MAD, first guess at the structure, which DFT may not use (8 atoms): 17 s on 4 vCPUs (AMD EPYC).", "r²SCAN+rVV10 single point, 5 runs (8 atoms): from 8 s (60 k-points, light settings) to 19 s (180 k-points) on 4 vCPUs (AMD EPYC), summing to 58 s.", "r²SCAN+rVV10 single point (8 atoms, 256 k-points): 11 s on 16 vCPUs (AMD EPYC).", "r²SCAN+rVV10 relaxation (8 atoms, 180 k-points, 7 steps): 23 s on 16 vCPUs (AMD EPYC).", "r²SCAN+rVV10 single point with band energies (8 atoms, 120 k-points, bands at 172 k-points): 18 s on 16 vCPUs (AMD EPYC).", "r²SCAN+rVV10 single point with band energies (8 atoms, 120 k-points, bands at 5 k-points): 15 s on 4 vCPUs (AMD EPYC).", "r²SCAN+rVV10+SOC single point with band energies, 2 runs (8 atoms, 60 k-points): 13 s (bands at 10 k-points) and 19 s (with a search for the band edges over many further k-points) on 16 vCPUs (AMD EPYC).", "Together these used 28 vCPU-minutes."]}}